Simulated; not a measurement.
{"material": "Pd on GaN(0001)", "family": "contacts to nitride semiconductors", "design": {"semiconductor": "GaN", "face": "(0001)", "contact": "Pd"}, "name": "Pd on GaN(0001)", "semiconductor": "GaN", "semiconductor_face": "(0001)", "contact": "Pd", "contact_structure": "fcc", "contact_space_group": "Fm-3m", "spin": "none, so any magnetic order is left out", "terminating_element": null, "segregated_element": null, "method": "Periodic cells of alternating semiconductor and contact, each with two interfaces and its own orientation of the contact, which takes the strain. The learned potential PET-MAD chose each cell's endings and arrangement. Our DFT code then relaxed all but the semiconductor's middle in r²SCAN (PAW, 480 eV). A barrier joins r²SCAN's Fermi level to the bulk's HSE06 band edges through the electrostatic potential in that middle, with spin–orbit coupling in the valence edge. It is the named face's, and the interface energy is the mean of that face's and the opposite one's. The interface energy is against the bulk semiconductor and the strained contact, whose strain energy is the learned potential's, at the chemical potentials given, which are in the middle of any range that is left free, and against the pure element for any added atoms. That with no reservoir has each cell at the potentials that favour it least, of those that the two crystals allow. A relaxation has settled once its forces are under 0.12 eV/Å and the next step promises under 0.03 eV, or once they are under 0.35 eV/Å and two steps have gained under 0.03 eV.", "check_against_measurements": {"summary": "This method failed its comparison with measurements on such contacts. Against published electron barriers of 13 contacts on GaN and AlN, it was 1.16 eV off (root mean square), though studies of n-type and p-type layers differ by more than that among themselves. Within one study, the difference between two contacts was 1.00 eV off, which is worse than the 0.42 eV of predicting none. AlGaN₂, BN, most compounds and interface energies are unchecked. That comparison came before the search was made to favour stoichiometric faces, and a rerun of most of its cases was still worse than predicting none. The calculated gaps of GaN and AlN are 3.15 and 5.61 eV, against a measured 3.43 (Liu et al., MRS Proceedings) and 6.02 (Physical Review B 82, 075208, 2010). So these values are this method's, and aren't known to be a real contact's.", "properties": {}}, "notes": ["on this polar face the barrier is rough, as the potential's slope in the semiconductor's middle is followed in a straight line to the face", "every interface is clean and at 0 K; the search lets the outer 3 to 4 Å of each crystal mix, which for a reactive metal can take up most or all of the contact, as that may be only 11 Å thick", "the search is short and can miss the lowest arrangement, and the barriers have no image lowering or band bending", "the k-mesh is shifted to leave out the zone's centre, so states at a band's very edge aren't sampled; a negative barrier means that the Fermi level lies in the band, and its size is rough", "VASP supplied the band edges' small steps from the k-mesh to the true extrema, and the spin–orbit shift", "in choosing the cells, any more or less N than a stoichiometric face has was priced at whichever end of the semiconductor's range of chemical potentials favours it least", "the search could add or remove outer atoms, so the element that meets the contact needn't be the one that usually ends this face"], "caution": "Some of these results are doubtful; see the notes after them.", "electron_barrier_eV": 1.46, "hole_barrier_eV": 1.69, "hse06_band_gap_eV": 3.15, "interface_energy_J_per_m2": -0.09, "interface_energy_with_no_reservoir_J_per_m2": 0.65, "values_are": "means over the cells", "cells_without_a_result": 0, "barrier_standard_error_eV": 0.19, "barrier_standard_error_is": "from the 0.27 eV by which such a contact's cells usually scatter", "chemical_potentials_against_the_elements_eV": {"Ga": -0.65, "N": -0.65, "Pd": 0.0}, "cells": [{"contact_face": "(111)", "contact_strains_percent": [-0.1, -0.1], "area_angstrom2": 26.4, "formula": "Ga28N24Pd23", "electron_barrier_eV": 1.42, "hole_barrier_eV": 1.74, "interface_energy_J_per_m2": -0.28, "rough_electron_barrier_at_the_opposite_face_eV": 1.48, "k_mesh": [6, 6, 1], "largest_force_eV_per_angstrom": 0.054, "relaxation_settled": true, "thickest_mixed_layer_angstrom": 2.3, "contact_atoms": 23, "contact_atoms_over_3.6_angstrom_from_the_semiconductors": 10, "structure_from_the_learned_potential": {"lattice_angstrom": [[0.0, 5.523, 0.0], [-4.783, -2.761, 0.0], [1.478, -1.72, 36.576]], "species": ["Pd", "Pd", "Pd", "Pd", "Ga", "Pd", "Pd", "Pd", "Pd", "Ga", "Ga", "N", "N", "N", "Ga", "Ga", "Ga", "N", "N", "N", "Ga", "Ga", "Ga", "N", "N", "N", "Ga", "Ga", "Ga", "N", "N", "N", "Ga", "Ga", "Ga", "N", "N", "N", "Ga", "Ga", "Ga", "N", "N", "N", "Ga", "Ga", "Ga", "N", "N", "N", "Ga", "Ga", "Ga", "N", "N", "N", "Ga", "Ga", "Ga", "Pd", "Pd", "Pd", "Ga", "Pd", "Pd", "Pd", "Pd", "Pd", "Pd", "Pd", "Pd", "Pd", "Pd", "Pd", "Pd"], "cartesian_positions_angstrom": [[-0.667, 3.073, -14.348], [-0.66, 0.346, -14.329], [-3.082, -1.043, -14.327], [-3.067, 1.718, -14.301], [-1.434, 4.437, -12.439], [-3.919, 0.367, -11.969], [-1.475, 1.692, -11.948], [-3.833, 3.126, -11.917], [-1.884, -0.579, -10.144], [-4.652, -1.039, -10.022], [-3.081, 1.711, -10.021], [-4.776, -0.924, -8.109], [-3.187, 1.84, -8.106], [-1.591, 4.602, -8.029], [-1.588, 2.781, -7.475], [-0.014, 5.508, -7.461], [-3.17, -0.012, -7.441], [-3.196, 0.005, -5.496], [0.008, 0.004, -5.508], [-1.592, 2.754, -5.517], [-0.002, 1.841, -4.863], [-1.591, -0.922, -4.875], [-3.186, 1.845, -4.864], [0.0, 1.841, -2.917], [-1.594, -0.92, -2.917], [-3.188, 1.841, -2.917], [-3.188, 0.0, -2.277], [0.0, 0.0, -2.277], [-1.594, 2.761, -2.277], [-3.188, 0.0, -0.32], [0.0, 0.0, -0.32], [-1.594, 2.761, -0.32], [0.0, 1.841, 0.32], [-1.594, -0.92, 0.32], [-3.188, 1.841, 0.32], [0.0, 1.841, 2.277], [-1.594, -0.92, 2.277], [-3.188, 1.841, 2.277], [-3.188, 0.0, 2.917], [0.0, 0.0, 2.917], [-1.594, 2.761, 2.917], [-3.19, -0.001, 4.87], [-0.001, -0.001, 4.875], [-1.596, 2.761, 4.875], [0.002, 1.842, 5.507], [-1.598, -0.919, 5.507], [-3.19, 1.837, 5.507], [-4.779, -0.918, 7.465], [-3.191, 1.833, 7.465], [-1.603, -0.917, 7.465], [-1.597, 2.761, 8.081], [-0.003, -0.0, 8.081], [-3.191, -0.0, 8.121], [-1.598, 2.76, 10.031], [-0.004, -0.001, 10.032], [-3.193, -0.001, 10.112], [-1.58, 4.59, 10.719], [-3.192, 1.863, 10.72], [-0.024, 1.829, 10.719], [-3.187, 2.582, 13.084], [-0.958, 4.23, 13.083], [-0.647, 1.477, 13.085], [-3.191, 0.002, 13.41], [-3.966, -1.402, 15.434], [-1.589, 0.03, 15.432], [-1.595, 2.762, 15.427], [-4.018, 1.372, 15.435], [-0.004, 2.76, 17.712], [-2.391, 1.381, 17.698], [-0.005, -0.0, 17.726], [-2.389, -1.38, 17.7], [-0.798, 1.378, 19.978], [-3.182, -0.002, 19.966], [-0.797, 4.141, 19.984], [-3.182, 2.756, 19.946]]}, "structure_relaxed_in_r2scan": {"lattice_angstrom": [[0.0, 5.523, 0.0], [-4.783, -2.761, 0.0], [1.452, -1.712, 36.594]], "species": ["Pd", "Pd", "Pd", "Pd", "Ga", "Pd", "Pd", "Pd", "Pd", "Ga", "Ga", "N", "N", "N", "Ga", "Ga", "Ga", "N", "N", "N", "Ga", "Ga", "Ga", "N", "N", "N", "Ga", "Ga", "Ga", "N", "N", "N", "Ga", "Ga", "Ga", "N", "N", "N", "Ga", "Ga", "Ga", "N", "N", "N", "Ga", "Ga", "Ga", "N", "N", "N", "Ga", "Ga", "Ga", "N", "N", "N", "Ga", "Ga", "Ga", "Pd", "Pd", "Pd", "Ga", "Pd", "Pd", "Pd", "Pd", "Pd", "Pd", "Pd", "Pd", "Pd", "Pd", "Pd", "Pd"], "cartesian_positions_angstrom": [[-0.653, 3.063, -14.349], [-0.65, 0.342, -14.318], [-3.06, -1.047, -14.315], [-3.054, 1.718, -14.291], [-1.392, 4.42, -12.431], [-3.909, 0.373, -11.972], [-1.466, 1.696, -11.922], [-3.828, 3.122, -11.917], [-1.967, -0.646, -10.154], [-4.623, -1.033, -10.021], [-3.062, 1.727, -10.018], [-4.784, -0.92, -8.109], [-3.195, 1.841, -8.105], [-1.602, 4.608, -8.032], [-1.597, 2.785, -7.478], [-0.023, 5.511, -7.468], [-3.178, -0.008, -7.443], [-3.2, 0.006, -5.492], [0.004, 0.003, -5.507], [-1.595, 2.756, -5.513], [-0.006, 1.84, -4.868], [-1.595, -0.921, -4.879], [-3.189, 1.846, -4.869], [0.0, 1.841, -2.917], [-1.594, -0.92, -2.917], [-3.188, 1.841, -2.917], [-3.188, 0.0, -2.277], [0.0, 0.0, -2.277], [-1.594, 2.761, -2.277], [-3.188, 0.0, -0.32], [0.0, 0.0, -0.32], [-1.594, 2.761, -0.32], [0.0, 1.841, 0.32], [-1.594, -0.92, 0.32], [-3.188, 1.841, 0.32], [0.0, 1.841, 2.277], [-1.594, -0.92, 2.277], [-3.188, 1.841, 2.277], [-3.188, 0.0, 2.917], [0.0, 0.0, 2.917], [-1.594, 2.761, 2.917], [-3.189, -0.0, 4.864], [-0.0, -0.001, 4.871], [-1.595, 2.761, 4.872], [0.003, 1.842, 5.506], [-1.598, -0.918, 5.506], [-3.189, 1.836, 5.506], [-4.776, -0.918, 7.457], [-3.19, 1.831, 7.458], [-1.602, -0.917, 7.457], [-1.595, 2.76, 8.081], [-0.001, -0.001, 8.084], [-3.189, -0.002, 8.126], [-1.595, 2.76, 10.022], [-0.001, -0.002, 10.028], [-3.189, -0.003, 10.106], [-1.574, 4.586, 10.731], [-3.186, 1.862, 10.724], [-0.024, 1.828, 10.726], [-3.192, 2.574, 13.089], [-0.962, 4.226, 13.102], [-0.65, 1.474, 13.094], [-3.194, -0.006, 13.41], [-3.961, -1.402, 15.433], [-1.593, 0.034, 15.429], [-1.592, 2.766, 15.419], [-4.015, 1.365, 15.428], [-0.001, 2.763, 17.723], [-2.391, 1.385, 17.707], [-0.006, -0.002, 17.716], [-2.389, -1.372, 17.713], [-0.8, 1.382, 19.989], [-3.186, 0.004, 19.991], [-0.8, 4.145, 20.001], [-3.185, 2.761, 19.967]]}}, {"contact_face": "(111)", "contact_strains_percent": [1.8, 1.8], "area_angstrom2": 61.6, "formula": "Ga71N63Pd53", "electron_barrier_eV": 1.5, "hole_barrier_eV": 1.65, "interface_energy_J_per_m2": 0.11, "rough_electron_barrier_at_the_opposite_face_eV": 0.61, "k_mesh": [4, 4, 1], "largest_force_eV_per_angstrom": 0.088, "relaxation_settled": true, "thickest_mixed_layer_angstrom": 2.3, "contact_atoms": 53, "contact_atoms_over_3.6_angstrom_from_the_semiconductors": 29, "structure_from_the_learned_potential": {"lattice_angstrom": [[-1.594, 8.284, 0.0], [-6.377, -5.523, 0.0], [-0.4, -3.921, 38.791]], "species": ["Pd", "Pd", "Pd", "Pd", "Pd", "Pd", "Pd", "Pd", "Pd", "Ga", "Pd", "Pd", "Pd", "Pd", "Pd", "Pd", "Pd", "Pd", "Pd", "Ga", "Ga", "Ga", "Ga", "Ga", "Ga", "N", "N", "N", "N", "N", "N", "N", "Ga", "Ga", "Ga", "Ga", "Ga", "Ga", "Ga", "N", "N", "N", "N", "N", "N", "N", "Ga", "Ga", "Ga", "Ga", "Ga", "Ga", "Ga", "N", "N", "N", "N", "N", "N", "N", "Ga", "Ga", "Ga", "Ga", "Ga", "Ga", "Ga", "N", "N", "N", "N", "N", "N", "N", "Ga", "Ga", "Ga", "Ga", "Ga", "Ga", "Ga", "N", "N", "N", "N", "N", "N", "N", "Ga", "Ga", "Ga", "Ga", "Ga", "Ga", "Ga", "N", "N", "N", "N", "N", "N", "N", "Ga", "Ga", "Ga", "Ga", "Ga", "Ga", "Ga", "N", "N", "N", "N", "N", "N", "N", "Ga", "Ga", "Ga", "Ga", "Ga", "Ga", "Ga", "N", "N", "N", "N", "N", "N", "N", "Ga", "Ga", "Ga", "Ga", "Ga", "Ga", "Ga", "N", "N", "N", "N", "N", "N", "N", "Ga", "Ga", "Ga", "Ga", "Ga", "Ga", "Ga", "Pd", "Pd", "Pd", "Pd", "Pd", "Pd", "Pd", "Pd", "Ga", "Pd", "Pd", "Pd", "Pd", "Pd", "Pd", "Pd", "Pd", "Pd", "Pd", "Pd", "Pd", "Pd", "Pd", "Pd", "Pd", "Pd", "Pd", "Pd", "Pd", "Pd", "Pd", "Pd", "Pd", "Pd", "Pd", "Pd"], "cartesian_positions_angstrom": [[-1.658, -0.356, -16.894], [-5.83, -4.031, -16.892], [-6.91, 1.421, -16.894], [-2.128, 2.441, -16.8], [-4.767, 3.27, -16.793], [-3.764, -2.201, -16.786], [-6.377, -1.262, -16.794], [-2.724, 5.147, -16.779], [-4.257, 0.529, -16.781], [-1.615, 8.179, -15.073], [-6.77, -2.826, -14.586], [-5.818, 4.425, -14.564], [-2.541, 0.96, -14.549], [-5.431, 1.67, -14.542], [-2.191, -1.754, -14.537], [-1.229, 5.504, -14.526], [-4.795, -0.976, -14.307], [-3.206, 3.598, -14.297], [-6.247, -5.144, -12.751], [-2.919, 5.412, -12.637], [-3.082, -0.317, -12.63], [-1.719, 2.42, -12.629], [-4.99, 3.004, -12.628], [-6.201, 0.201, -12.626], [-5.106, -2.794, -12.612], [-3.157, 5.512, -10.728], [-3.178, -0.036, -10.722], [-4.791, 2.784, -10.714], [-1.609, 2.739, -10.714], [-6.35, 0.02, -10.714], [-4.805, -2.743, -10.693], [-6.37, -5.518, -10.604], [-3.208, 1.827, -10.068], [-1.567, 4.583, -10.065], [-4.78, 4.627, -10.059], [-1.552, -0.92, -10.049], [-4.777, -0.919, -10.035], [-6.393, 1.869, -10.031], [-6.388, -3.707, -10.017], [-3.191, 1.836, -8.129], [-1.586, 4.6, -8.127], [-4.779, 4.608, -8.123], [-4.779, -0.917, -8.106], [-1.597, -0.928, -8.105], [-6.366, 1.838, -8.092], [-6.377, -3.67, -8.081], [-1.593, 8.284, -7.456], [-3.182, 5.522, -7.459], [-4.778, 2.764, -7.458], [-1.598, 2.763, -7.456], [-3.183, -0.0, -7.454], [-4.779, -2.758, -7.449], [-6.373, 0.001, -7.451], [-4.778, -2.761, -5.51], [-6.376, -0.003, -5.512], [-3.188, 0.002, -5.514], [-4.779, 2.763, -5.516], [0.001, -0.0, -5.511], [-1.598, 2.763, -5.515], [-3.186, 5.52, -5.518], [-6.376, -3.681, -4.866], [-1.593, 4.602, -4.862], [-4.78, -0.92, -4.863], [-6.375, 1.842, -4.866], [-1.592, -0.921, -4.865], [-3.188, 1.842, -4.863], [-4.779, 4.602, -4.863], [-6.377, -3.682, -2.917], [-1.594, 4.602, -2.917], [-4.783, -0.92, -2.917], [-6.377, 1.841, -2.917], [-1.594, -0.92, -2.917], [-3.188, 1.841, -2.917], [-4.783, 4.602, -2.917], [-4.783, -2.761, -2.277], [-6.377, 0.0, -2.277], [-3.188, 0.0, -2.277], [-4.783, 2.761, -2.277], [0.0, 0.0, -2.277], [-1.594, 2.761, -2.277], [-3.188, 5.522, -2.277], [-4.783, -2.761, -0.32], [-6.377, 0.0, -0.32], [-3.188, 0.0, -0.32], [-4.783, 2.761, -0.32], [0.0, 0.0, -0.32], [-1.594, 2.761, -0.32], [-3.188, 5.522, -0.32], [-6.377, -3.682, 0.32], [-1.594, 4.602, 0.32], [-4.783, -0.92, 0.32], [-6.377, 1.841, 0.32], [-1.594, -0.92, 0.32], [-3.188, 1.841, 0.32], [-4.783, 4.602, 0.32], [-6.377, -3.682, 2.277], [-1.594, 4.602, 2.277], [-4.783, -0.92, 2.277], [-6.377, 1.841, 2.277], [-1.594, -0.92, 2.277], [-3.188, 1.841, 2.277], [-4.783, 4.602, 2.277], [-4.783, -2.761, 2.917], [-6.377, 0.0, 2.917], [-3.188, 0.0, 2.917], [-4.783, 2.761, 2.917], [0.0, 0.0, 2.917], [-1.594, 2.761, 2.917], [-3.188, 5.522, 2.917], [-4.781, -2.764, 4.872], [-6.38, -0.002, 4.871], [-3.186, -0.001, 4.871], [-4.785, 2.764, 4.871], [-0.003, -0.001, 4.872], [-1.594, 2.763, 4.872], [-3.19, 5.522, 4.873], [-6.377, -3.681, 5.506], [-1.598, 4.603, 5.513], [-4.783, -0.92, 5.502], [-6.377, 1.84, 5.503], [-1.594, -0.924, 5.513], [-3.19, 1.841, 5.502], [-4.781, 4.604, 5.514], [-4.784, -0.918, 7.452], [-3.193, 1.839, 7.453], [-6.374, 1.838, 7.455], [-6.378, -3.682, 7.462], [-1.599, 4.602, 7.474], [-1.596, -0.926, 7.474], [-4.781, 4.606, 7.474], [-7.964, 2.758, 8.088], [-1.604, 2.754, 8.091], [-3.194, 0.004, 8.092], [-6.374, -0.001, 8.092], [-4.786, -2.751, 8.091], [-4.784, 2.759, 8.093], [-3.188, 5.522, 8.123], [-3.192, 0.004, 10.045], [-7.953, 2.755, 10.044], [-4.789, 2.765, 10.047], [-6.376, -0.006, 10.047], [-4.794, -2.742, 10.047], [-1.611, 2.742, 10.048], [-3.186, 5.521, 10.119], [-6.381, -3.686, 10.684], [-1.583, -0.892, 10.7], [-4.818, 4.61, 10.714], [-1.576, 4.568, 10.717], [-6.351, 1.827, 10.741], [-3.217, 1.827, 10.756], [-4.787, -0.895, 10.759], [-4.68, 0.934, 12.9], [-6.859, -0.894, 12.988], [-2.55, 2.806, 12.999], [-2.003, -0.04, 13.005], [-4.118, -1.849, 13.003], [-5.175, 3.734, 13.016], [-7.361, 1.851, 13.024], [-6.265, -3.664, 13.098], [-3.081, 5.539, 13.318], [-3.092, 1.234, 15.256], [-5.205, -0.59, 15.253], [-5.726, 2.148, 15.256], [-3.608, 3.991, 15.295], [-2.56, -1.519, 15.301], [-1.482, 5.845, 15.297], [-0.956, 3.087, 15.298], [-0.432, 0.319, 15.3], [-4.668, -3.361, 15.3], [-6.254, 0.62, 17.516], [-2.016, 4.305, 17.518], [-5.721, -2.133, 17.506], [-4.154, 2.449, 17.515], [-1.493, 1.548, 17.508], [-6.797, 3.376, 17.486], [-3.614, -0.284, 17.532], [-2.551, 7.075, 17.519], [-4.672, 5.226, 17.52], [-6.779, -0.921, 19.712], [-2.56, 2.757, 19.714], [-6.245, -3.686, 19.707], [-4.681, 0.924, 19.767], [-2.012, 0.026, 19.752], [-7.324, 1.867, 19.716], [-4.13, -1.84, 19.751], [-3.078, 5.546, 19.713], [-5.225, 3.681, 19.715]]}, "structure_relaxed_in_r2scan": {"lattice_angstrom": [[-1.594, 8.284, 0.0], [-6.377, -5.523, 0.0], [-0.409, -3.918, 38.815]], "species": ["Pd", "Pd", "Pd", "Pd", "Pd", "Pd", "Pd", "Pd", "Pd", "Ga", "Pd", "Pd", "Pd", "Pd", "Pd", "Pd", "Pd", "Pd", "Pd", "Ga", "Ga", "Ga", "Ga", "Ga", "Ga", "N", "N", "N", "N", "N", "N", "N", "Ga", "Ga", "Ga", "Ga", "Ga", "Ga", "Ga", "N", "N", "N", "N", "N", "N", "N", "Ga", "Ga", "Ga", "Ga", "Ga", "Ga", "Ga", "N", "N", "N", "N", "N", "N", "N", "Ga", "Ga", "Ga", "Ga", "Ga", "Ga", "Ga", "N", "N", "N", "N", "N", "N", "N", "Ga", "Ga", "Ga", "Ga", "Ga", "Ga", "Ga", "N", "N", "N", "N", "N", "N", "N", "Ga", "Ga", "Ga", "Ga", "Ga", "Ga", "Ga", "N", "N", "N", "N", "N", "N", "N", "Ga", "Ga", "Ga", "Ga", "Ga", "Ga", "Ga", "N", "N", "N", "N", "N", "N", "N", "Ga", "Ga", "Ga", "Ga", "Ga", "Ga", "Ga", "N", "N", "N", "N", "N", "N", "N", "Ga", "Ga", "Ga", "Ga", "Ga", "Ga", "Ga", "N", "N", "N", "N", "N", "N", "N", "Ga", "Ga", "Ga", "Ga", "Ga", "Ga", "Ga", "Pd", "Pd", "Pd", "Pd", "Pd", "Pd", "Pd", "Pd", "Ga", "Pd", "Pd", "Pd", "Pd", "Pd", "Pd", "Pd", "Pd", "Pd", "Pd", "Pd", "Pd", "Pd", "Pd", "Pd", "Pd", "Pd", "Pd", "Pd", "Pd", "Pd", "Pd", "Pd", "Pd", "Pd", "Pd", "Pd"], "cartesian_positions_angstrom": [[-1.652, -0.316, -16.895], [-5.819, -4.017, -16.874], [-6.895, 1.464, -16.9], [-2.115, 2.474, -16.793], [-4.752, 3.316, -16.795], [-3.762, -2.163, -16.776], [-6.377, -1.23, -16.777], [-2.715, 5.19, -16.785], [-4.253, 0.572, -16.779], [-1.63, 8.159, -15.074], [-6.77, -2.833, -14.564], [-5.798, 4.421, -14.542], [-2.54, 0.957, -14.547], [-5.439, 1.667, -14.542], [-2.208, -1.766, -14.527], [-1.247, 5.499, -14.517], [-4.808, -0.976, -14.283], [-3.201, 3.582, -14.267], [-6.256, -5.175, -12.749], [-2.925, 5.409, -12.639], [-3.071, -0.318, -12.634], [-1.725, 2.39, -12.622], [-5.002, 2.984, -12.625], [-6.213, 0.226, -12.627], [-5.11, -2.798, -12.614], [-3.16, 5.508, -10.718], [-3.181, -0.041, -10.713], [-4.796, 2.778, -10.703], [-1.612, 2.731, -10.704], [-6.355, 0.019, -10.704], [-4.811, -2.749, -10.688], [-6.372, -5.52, -10.595], [-3.212, 1.822, -10.07], [-1.571, 4.579, -10.071], [-4.784, 4.622, -10.066], [-1.556, -0.924, -10.051], [-4.781, -0.923, -10.041], [-6.397, 1.864, -10.03], [-6.391, -3.711, -10.02], [-3.193, 1.832, -8.121], [-1.587, 4.597, -8.122], [-4.782, 4.606, -8.118], [-4.782, -0.92, -8.101], [-1.598, -0.931, -8.096], [-6.368, 1.835, -8.082], [-6.378, -3.673, -8.074], [-1.595, 8.281, -7.459], [-3.184, 5.518, -7.463], [-4.78, 2.761, -7.46], [-1.6, 2.759, -7.459], [-3.186, -0.005, -7.457], [-4.781, -2.761, -7.452], [-6.375, -0.003, -7.453], [-4.778, -2.762, -5.507], [-6.377, -0.004, -5.508], [-3.188, 0.0, -5.51], [-4.78, 2.762, -5.513], [-0.0, -0.002, -5.509], [-1.598, 2.761, -5.512], [-3.186, 5.518, -5.515], [-6.377, -3.683, -4.868], [-1.594, 4.6, -4.864], [-4.781, -0.921, -4.864], [-6.376, 1.84, -4.868], [-1.593, -0.922, -4.867], [-3.189, 1.84, -4.864], [-4.78, 4.601, -4.864], [-6.377, -3.682, -2.917], [-1.594, 4.602, -2.917], [-4.783, -0.92, -2.917], [-6.377, 1.841, -2.917], [-1.594, -0.92, -2.917], [-3.188, 1.841, -2.917], [-4.783, 4.602, -2.917], [-4.783, -2.761, -2.277], [-6.377, 0.0, -2.277], [-3.188, 0.0, -2.277], [-4.783, 2.761, -2.277], [0.0, 0.0, -2.277], [-1.594, 2.761, -2.277], [-3.188, 5.522, -2.277], [-4.783, -2.761, -0.32], [-6.377, 0.0, -0.32], [-3.188, 0.0, -0.32], [-4.783, 2.761, -0.32], [0.0, 0.0, -0.32], [-1.594, 2.761, -0.32], [-3.188, 5.522, -0.32], [-6.377, -3.682, 0.32], [-1.594, 4.602, 0.32], [-4.783, -0.92, 0.32], [-6.377, 1.841, 0.32], [-1.594, -0.92, 0.32], [-3.188, 1.841, 0.32], [-4.783, 4.602, 0.32], [-6.377, -3.682, 2.277], [-1.594, 4.602, 2.277], [-4.783, -0.92, 2.277], [-6.377, 1.841, 2.277], [-1.594, -0.92, 2.277], [-3.188, 1.841, 2.277], [-4.783, 4.602, 2.277], [-4.783, -2.761, 2.917], [-6.377, 0.0, 2.917], [-3.188, 0.0, 2.917], [-4.783, 2.761, 2.917], [0.0, 0.0, 2.917], [-1.594, 2.761, 2.917], [-3.188, 5.522, 2.917], [-4.779, -2.764, 4.867], [-6.377, -0.003, 4.866], [-3.184, -0.003, 4.866], [-4.781, 2.763, 4.866], [-0.0, -0.002, 4.868], [-1.592, 2.762, 4.867], [-3.187, 5.521, 4.868], [-6.375, -3.683, 5.504], [-1.596, 4.602, 5.511], [-4.781, -0.921, 5.5], [-6.374, 1.839, 5.5], [-1.592, -0.925, 5.511], [-3.187, 1.839, 5.5], [-4.778, 4.603, 5.512], [-4.778, -0.92, 7.446], [-3.188, 1.838, 7.446], [-6.369, 1.836, 7.447], [-6.373, -3.683, 7.456], [-1.596, 4.601, 7.467], [-1.59, -0.928, 7.467], [-4.773, 4.604, 7.468], [-7.958, 2.754, 8.087], [-1.6, 2.753, 8.09], [-3.187, 0.002, 8.093], [-6.369, -0.003, 8.092], [-4.778, -2.754, 8.089], [-4.779, 2.756, 8.094], [-3.183, 5.52, 8.128], [-3.184, -0.001, 10.04], [-7.941, 2.752, 10.038], [-4.774, 2.758, 10.043], [-6.366, -0.005, 10.04], [-4.782, -2.744, 10.041], [-1.603, 2.738, 10.042], [-3.176, 5.519, 10.117], [-6.371, -3.688, 10.68], [-1.57, -0.893, 10.715], [-4.808, 4.602, 10.722], [-1.566, 4.563, 10.724], [-6.34, 1.824, 10.758], [-3.205, 1.82, 10.782], [-4.778, -0.898, 10.769], [-4.694, 0.928, 12.904], [-6.882, -0.901, 12.997], [-2.554, 2.784, 13.023], [-2.024, -0.065, 13.013], [-4.165, -1.846, 13.017], [-5.172, 3.747, 13.028], [-7.367, 1.841, 13.026], [-6.285, -3.683, 13.101], [-3.102, 5.53, 13.358], [-3.097, 1.227, 15.253], [-5.221, -0.592, 15.25], [-5.74, 2.149, 15.251], [-3.616, 3.99, 15.319], [-2.574, -1.527, 15.309], [-1.498, 5.84, 15.303], [-0.968, 3.086, 15.302], [-0.438, 0.307, 15.299], [-4.677, -3.362, 15.31], [-6.267, 0.629, 17.522], [-2.02, 4.314, 17.536], [-5.727, -2.126, 17.523], [-4.165, 2.456, 17.528], [-1.498, 1.553, 17.522], [-6.806, 3.38, 17.51], [-3.621, -0.278, 17.536], [-2.558, 7.082, 17.539], [-4.676, 5.231, 17.543], [-6.782, -0.906, 19.734], [-2.564, 2.78, 19.739], [-6.253, -3.675, 19.738], [-4.692, 0.945, 19.789], [-2.022, 0.044, 19.781], [-7.334, 1.879, 19.755], [-4.13, -1.826, 19.779], [-3.078, 5.562, 19.742], [-5.229, 3.696, 19.75]]}}], "notes_on_the_results": {"notes": ["in all of its cells the two crystals have mixed, so the interface isn't abrupt: the barrier there is that of the mixed layer found, and not of the contact's own crystal and face, and the interface energy includes the heat of that reaction, as far as this thin cell and short search let it go", "the search could add or remove atoms at the chemical potentials given, as if from a reservoir, and the interface energy includes what that gained; had the two crystals been their only source, with pure elements left over, the same cells would give 0.65 J/m², or less if those elements reacted in turn"]}, "run_times": ["structure search with the learned potential PET-MAD, 5 runs (75 to 188 atoms): 525 to 997 s each on 16 vCPUs (AMD EPYC).", "r²SCAN relaxation in our DFT code, 2 runs (75 to 187 atoms): 113 to 387 s each on 16 vCPUs (AMD EPYC).", "r²SCAN single point in our DFT code (75 atoms): 242 s on 16 vCPUs (AMD EPYC).", "r²SCAN single point in our DFT code (187 atoms): 350 s on 16 vCPUs (AMD EPYC)."]}